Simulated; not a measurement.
{"formula": "Ni5Cu", "space_group": "Cmmm", "property": "orbital make-up of the electronic states", "method": {"name": "r²SCAN, with Löwdin's projections of the states", "program": "our DFT code", "known_error": "In our tests on 61 crystals, our DFT code and VASP agreed within 0.05 eV on a centre and 1 point on a share nine times in ten, but another choice of orbitals often changes a share by 10 to 60% of itself, and typically moves a centre by 0.1 eV, or by 0.3 for an early metal's d and 0.7 for a metal's p."}, "notes": ["Our DFT code projects the states on free atoms' orbitals, made orthogonal by Löwdin's method, and our own script averages over energy, so counts and shares are approximate.", "A shell's centre is the mean energy of the middle 80% of its filled states, over all its element's atoms, and its marks are the means around their 10% and 90% points. Its count includes its share of the bonds, so a formally empty shell has one too.", "Energies are from the Fermi level, and states are counted down to −12 eV. A shell may have gaps between its marks, so its centre is a mean and needn't be a level. Weight in a distant band can pull a mark far out, and the centre too.", "Densities of states are of both spins, and are converged to about 5%, except beside narrow peaks and in dips. Those at the Fermi level are averaged over about 0.1 eV, so beside a steep edge they take in its tail.", "The rest of the states lies in shells that aren't named, such as most elements' outer s, or in no orbital, as between the atoms. Most metals' empty p shells aren't projected on, so their neighbours' counts and shares take in part of that weight.", "The remaining notes are on the crystal's structure and ground state.", "r²SCAN can give a metal moments that are too large, or that the real one lacks, and can choose the wrong order."], "caution": "The crystal's structure or ground state is in some doubt; see the notes after the results.", "values": {"filled_shells": {"Ni 3d": {"electrons_per_atom": 8.8, "centre_eV": -2.18, "lower_mark_eV": -4.2, "upper_mark_eV": -0.7}, "Cu 3d": {"electrons_per_atom": 9.7, "centre_eV": -3.11, "lower_mark_eV": -4.6, "upper_mark_eV": -1.3}}, "states_at_the_fermi_level_per_eV_per_atom": 1.18, "mean_states_per_eV_per_atom_in_ranges_from_the_fermi_level": {"−1.5 to 0 eV": 1.92, "−0.3 to 0 eV": 1.24, "0 to 0.3 eV": 1.1, "0 to 1.5 eV": 0.59}, "shares_at_the_fermi_level_percent": {"Ni 3d": 87, "Cu 3d": 5, "the rest": 9}, "states_at_the_fermi_level_per_eV_per_atom_of_its_element": {"Ni 3d": 1.23, "Cu 3d": 0.34}}, "structure": {"cell": {"a": 3.497, "b": 10.447, "c": 3.497}, "sites": [["Ni", "2a", 0, 0, 0], ["Ni", "4i", 0, 0.3323, 0], ["Ni", "4j", 0, 0.1687, 0.5], ["Cu", "2c", 0.5, 0, 0.5]], "relaxed_in": "r²SCAN", "starting_structure": "a calculated one from the Alexandria database"}, "ground_state": {"method": "r²SCAN", "program": "our DFT code", "energy_above_hull_meV_per_atom": 40, "magnetic_order": "ferromagnetic"}, "notes_on_the_results": {"notes": ["Within 1.5 eV of the Fermi level the density of states, per eV and atom and averaged over about 0.1 eV, is highest (3.20) at −1.00 eV. Within 1.5 eV of the Fermi level it is lowest (0.27) at +1.45 eV.", "The remaining notes are on the crystal's structure and ground state.", "Another structure of this formula, one from Alexandria in space group P4/mmm, lies 16 meV per atom below the crystal."]}, "run_times": {"this_property": ["Our DFT code, r²SCAN single point with density of states (6 atoms, 1,210 k-points, 7,600-point k-mesh for the density of states, spin-polarised): 60 s on 16 vCPUs (AMD EPYC)."]}}